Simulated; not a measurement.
{"formula": "ZrNiAs", "space_group": "P-6m2", "property": "orbital make-up of the electronic states", "method": {"name": "r²SCAN, with Löwdin's projections of the states", "program": "our DFT code", "known_error": "In our tests on 61 crystals, our DFT code and VASP agreed within 0.05 eV on a centre and 1 point on a share nine times in ten, but another choice of orbitals often changes a share by 10 to 60% of itself, and typically moves a centre by 0.1 eV, or by 0.3 for an early metal's d and 0.7 for a metal's p."}, "notes": ["Our DFT code projects the states on free atoms' orbitals, made orthogonal by Löwdin's method, and our own script averages over energy, so counts and shares are approximate.", "A shell's centre is the mean energy of the middle 80% of its filled states, over all its element's atoms, and its marks are the means around their 10% and 90% points. Its count includes its share of the bonds, so a formally empty shell has one too.", "Energies are from the Fermi level, and states are counted down to −12 eV, or −17 for Zr 4d, As 4s and As 4p. A shell may have gaps between its marks, so its centre is a mean and needn't be a level. Weight in a distant band can pull a mark far out, and the centre too.", "Densities of states are of both spins, and are converged to about 5%, except beside narrow peaks and in dips. Those at the Fermi level are averaged over about 0.1 eV, so beside a steep edge they take in its tail.", "The rest of the states lies in shells that aren't named, such as most elements' outer s, or in no orbital, as between the atoms. Most metals' empty p shells aren't projected on, so their neighbours' counts and shares take in part of that weight."], "values": {"filled_shells": {"Zr 4d": {"electrons_per_atom": 3.1, "centre_eV": -2.63, "lower_mark_eV": -7.3, "upper_mark_eV": -0.3}, "Ni 3d": {"electrons_per_atom": 8.8, "centre_eV": -2.3, "lower_mark_eV": -4.2, "upper_mark_eV": -1.1}, "As 4s": {"electrons_per_atom": 1.5, "centre_eV": -12.41, "lower_mark_eV": -13.0, "upper_mark_eV": -9.6}, "As 4p": {"electrons_per_atom": 3.8, "centre_eV": -4.57, "lower_mark_eV": -6.4, "upper_mark_eV": -1.5}}, "states_at_the_fermi_level_per_eV_per_atom": 0.65, "mean_states_per_eV_per_atom_in_ranges_from_the_fermi_level": {"−1.5 to 0 eV": 0.8, "−0.3 to 0 eV": 0.59, "0 to 0.3 eV": 0.56, "0 to 1.5 eV": 0.33}, "shares_at_the_fermi_level_percent": {"Zr 4d": 61, "Ni 3d": 28, "As 4p": 4, "the rest": 7}, "states_at_the_fermi_level_per_eV_per_atom_of_its_element": {"Zr 4d": 1.19, "Ni 3d": 0.54, "As 4s": 0.01, "As 4p": 0.076}}, "structure": {"cell": {"a": 3.892, "c": 3.652}, "sites": [["Zr", "1a", 0, 0, 0], ["Ni", "1d", "1/3", "2/3", 0.5], ["As", "1f", "2/3", "1/3", 0.5]], "relaxed_in": "r²SCAN", "starting_structure": "a calculated one from the Alexandria database"}, "ground_state": {"method": "r²SCAN", "program": "our DFT code", "energy_above_hull_meV_per_atom": 0, "magnetic_order": "none"}, "notes_on_the_results": {"notes": ["Within 1.5 eV of the Fermi level the density of states, per eV and atom and averaged over about 0.1 eV, is highest (1.58) at −1.40 eV. It stays above half of that from −2.83 to −0.88 eV, which reaches beyond those 1.5 eV. Within 1.5 eV of the Fermi level it is lowest (0.072) at +0.90 eV."]}, "run_times": {"this_property": ["Our DFT code, r²SCAN single point with density of states (3 atoms, 1,210 k-points, 6,498-point k-mesh for the density of states): 30 s on 4 vCPUs (Intel Xeon)."]}}